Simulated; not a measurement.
{"formula": "Zn2MoO4(SeO3)", "space_group": "P2_1", "property": "lattice thermal conductivity", "of": {"temperature_K": 600}, "method": {"name": "the phonons' Boltzmann equation with three-phonon, four-phonon and isotope scattering, and wave-like tunnelling between branches, on forces from r²SCAN", "program": "The DFT code, phono3py 4.13 and FourPhonon 1.3, with our own scripts for the force constants", "known_error": "In our tests near 300 K, some in PBEsol, crystals that were too anharmonic for this method or had imaginary modes came out at 0.3 to 4 times the measured value."}, "notes": ["An element's sites are numbered in the order in which the structure lists them.", "Wavevectors q are in the reciprocal axes of the conventional cell.", "The remaining notes are on the crystal's structure and ground state.", "In a wide-gap oxide of Ti, V, Nb, Ta, Mo or W, the gap in r²SCAN is typically 0 to 15% below the measured edge of absorption, by our tests."], "caution": "Some of these results are doubtful; see the notes after them.", "values": {"conductivity_W_per_m_K": null}, "structure": {"cell": {"a": 5.146, "b": 8.321, "c": 7.228, "beta": 98.66}, "sites": [["Zn", "2a", 0.0345, 0, 0.2726], ["Zn", "2a", 0.4394, 0.1767, 0.9853], ["Mo", "2a", 0.4272, 0.665, 0.4836], ["Se", "2a", 0.0391, 0.8783, 0.8854], ["O", "2a", 0.1664, 0.3426, 0.9512], ["O", "2a", 0.2043, 0.6993, 0.8799], ["O", "2a", 0.2206, 0.514, 0.5517], ["O", "2a", 0.2522, 0.846, 0.4498], ["O", "2a", 0.2594, 0.9773, 0.0489], ["O", "2a", 0.2946, 0.1869, 0.338], ["O", "2a", 0.478, 0.109, 0.7327]], "relaxed_in": "r²SCAN", "starting_structure": "a measured one from the Crystallography Open Database"}, "ground_state": {"method": "r²SCAN", "program": "dft", "energy_above_hull_meV_per_atom": 0, "magnetic_order": "none"}, "notes_on_the_results": {"notes": ["The conductivity isn't settled, since at 600 K the calculated widths of its phonons are on average 11.8% of their frequencies, and we trust this perturbation theory only up to 8%. Without four-phonon scattering, whose calculated rates are unsure once they are so high, the mean width would be 7.4%. The fitted force constants give no imaginary phonon.", "The solution itself came to 0.92 W/(m K), as a mean over directions. That and the figures below may be far off, and count as no values. In our tests, crystals that were too anharmonic mostly came out at 0.4 to 0.9 times their measured conductivities, but CuI at 4 times. The force constants were fitted to the forces in 142 randomly displaced supercells, with Born charges found by perturbation theory with r²SCAN.", "By direction, the solution came to 1.03 W/(m K) along a, 0.87 along b and 0.86 along c.", "The heat capacity is 2.73 MJ/(m³ K). In displacements as large as classical thermal motion's, the cubic forces are 21% of the harmonic ones. The strongest bonds set that figure, which says little of a loosely held atom. Over all the modes, most of which carry little heat, the phonons' widths are on average 11.8% of their frequencies, and would be 7.4% without four-phonon scattering. Four-phonon collisions make 39% of the scattering of those that carry the heat.", "Half of the heat is carried by phonons below 38 cm⁻¹, and nine tenths below 318, in a spectrum that reaches 959 and whose widest gap runs from 573 to 683. Half is carried by free paths of over 3.8 nm, in modes that hold 0.61% of the heat capacity. Half is carried by phonons that are faster than 2.0 km/s, and half by those that live longer than 1.8 ps. These medians follow whichever modes still carry the heat, so more scattering can raise them.", "By frequency, in steps of 100 cm⁻¹ from zero, the shares of the heat are 80, 7, 2, 2, 1, 1, 0 and 2%, with 5% above 800. By branch, counted from the lowest at each wavevector, the first 6 carry 26, 24, 16, 3, 2 and 2%, and the other 60 together 26%.", "These are the 8 modes with the largest shares of the heat on this mesh of 315 wavevectors, each with its number of equivalent wavevectors, its frequency, speed and lifetime, and their joint share: branch 1 at q = (0, 1/5, 0), ×2, 18 cm⁻¹, 2.2 km/s, 11 ps, 3.1%; branch 2 at q = (1/9, 0, 0), ×2, 17 cm⁻¹, 2.3 km/s, 12 ps, 3.0%; branch 3 at q = (0, 0, 1/7), ×2, 26 cm⁻¹, 3.9 km/s, 4.6 ps, 3.0%; branch 3 at q = (1/9, 0, 0), ×2, 35 cm⁻¹, 4.5 km/s, 3.0 ps, 2.9%; branch 1 at q = (1/9, 1/5, 0), ×4, 21 cm⁻¹, 2.0 km/s, 7.0 ps, 2.4%; branch 1 at q = (1/9, 0, 0), ×2, 14 cm⁻¹, 2.4 km/s, 8.5 ps, 2.3%; branch 3 at q = (1/9, 1/5, 0), ×4, 45 cm⁻¹, 3.7 km/s, 1.9 ps, 2.2%; branch 2 at q = (1/9, 0, −1/7), ×2, 21 cm⁻¹, 2.3 km/s, 8.4 ps, 2.0%. The modes nearest Γ also stand for the longer waves that the mesh misses, so their shares, and those of the lowest frequencies, depend on the mesh. The four-phonon rates are sampled at random, so the lifetime and share of a mode that is scattered mostly that way can be far off.", "It would be 27% higher without four-phonon scattering, the same with one isotope of each element, and the same by relaxation times, which treat every collision as resisting the flow. Tunnelling between modes gives 64% of it, or 0.59 W/(m K), which is left out of the shares of the heat above. Our own correction for the longest sound waves, which phono3py's mesh samples poorly, gives 6% of the conductivity. In grains of 100 nm, whose walls scatter every phonon, it is 0.89 W/(m K), or 97% as much. That includes 0.59 W/(m K) of tunnelling, which was calculated again with the walls' scattering added to the modes' widths. Of the heat in those grains, tunnelling aside, half is carried below 40 cm⁻¹ and nine tenths below 351, and the lowest three branches carry 64%. With tunnelling, the conductivity within such a grain is 1.00 W/(m K) along a, 0.85 along b and 0.84 along c. Tunnelling isn't calculated again for the mean values without four-phonon scattering and with one isotope of each element, but is held at 0.59 W/(m K).", "By the fitted force constants, the lowest optical mode at Γ is 64 cm⁻¹, with 35% of its kinetic energy on O, 30% on Mo, 19% on Se and 16% on Zn; and the lowest mode of the waves that double the cell, at q = (0, 0, 1/2), is 33 cm⁻¹, with 34% of its kinetic energy on O (12% on O6), 32% on Mo and 30% on Zn (15% on Zn2 and 15% on Zn1). Under 40 cm⁻¹ the fit can be off by tens of cm⁻¹, and can hide a weak instability. A mode can be low because its atoms are heavy, so these shares needn't show which atom is held most loosely.", "At 600 K its phonons are strongly damped. Heat then also shifts their frequencies, which is left out, and can change the value by a third or more.", "A separate calculation of its harmonic spectrum, by frozen waves, found no imaginary mode at its own wavevectors."]}, "run_times": {"this_property": ["Drawing of randomly displaced supercells: 5 s on 4 vCPUs (AMD EPYC).", "r²SCAN single point, 116 runs: from 11 s (66 atoms, 6 k-points) to 43 s (110 atoms, 2×2×2 k-mesh) on 16 vCPUs (AMD EPYC), summing to 35 min.", "r²SCAN single point, 30 runs: from 22 s (66 atoms, 4 k-points) to 32 s (88 atoms, 2 k-points) on 4 vCPUs, summing to 14 min.", "r²SCAN DFPT permittivity and Born charges with their ground state (22 atoms, 36 k-points, further k-points of its own for the field's response): 12 s on 16 vCPUs (AMD EPYC).", "phono3py and FourPhonon, phonon Boltzmann transport with three-phonon scattering and randomly sampled four-phonon processes, after a fit of force constants to given forces (22 atoms, 315 three-phonon q-points): 22 min on 16 vCPUs (AMD EPYC).", "Together these used 16 vCPU-hours."]}}